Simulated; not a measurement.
{"formula": "VPd3Pt", "space_group": "Cmcm", "property": "electric field gradients and quadrupole couplings", "method": {"name": "r²SCAN", "program": "our DFT code", "known_error": "These runs use our DFT code's usual PAW data, as the ground state did."}, "notes": ["The gradients are for atoms at rest. Vzz is the tensor's principal value of largest size. A coupling is the size of eQVzz/h, for the isotope's tabulated quadrupole moment Q (Stone, IAEA, INDC(NDS)-0833, 2021). A site's number counts its element's sites in the structure's order.", "Spin–orbit coupling is left out, which can move the gradients at and beside Pt. In our tests it moved some heavy elements' by next to nothing, and Bi's in Bi₂Se₃ by over half.", "We haven't compared a gradient at Pt with measurement, so the known error doesn't cover it.", "The gradients are those of the magnetic state, whose order, uneven filling of the orbitals or slight distortion can give a site a gradient or an asymmetry that the structure's symmetry forbids. Where it makes a site's atoms differ, the largest is given. An NQR line leaves out the hyperfine field of that order, which would split it.", "The remaining notes are on the crystal's structure and ground state.", "r²SCAN can give a metal moments that are too large, or that the real one lacks, and can choose the wrong order."], "caution": "Some of these results are doubtful; see the notes after them.", "structure": {"cell": {"a": 3.877, "b": 19.63, "c": 3.852}, "sites": [["V", "4c", 0, 0.1509, 0.25], ["Pd", "4c", 0, 0.551, 0.25], ["Pd", "4c", 0, 0.7505, 0.25], ["Pd", "4c", 0, 0.9466, 0.25], ["Pt", "4c", 0, 0.3507, 0.25]], "relaxed_in": "r²SCAN", "starting_structure": "a calculated one from the Alexandria database"}, "values": {"sites": {"V": {"Vzz_1e21_V_per_m2": 0.87, "asymmetry": 0.74, "isotope": "51V", "quadrupole_coupling_size_MHz": 1.09, "highest_NQR_line_MHz": 0.22}, "Pd1": {"Vzz_1e21_V_per_m2": -3.71, "asymmetry": 0.05, "isotope": "105Pd", "quadrupole_coupling_size_MHz": 59.3, "highest_NQR_line_MHz": 17.8}, "Pd2": {"Vzz_1e21_V_per_m2": 2.96, "asymmetry": 0.18, "isotope": "105Pd", "quadrupole_coupling_size_MHz": 47.2, "highest_NQR_line_MHz": 14.1}, "Pd3": {"Vzz_1e21_V_per_m2": -3.78, "asymmetry": 0.14, "isotope": "105Pd", "quadrupole_coupling_size_MHz": 60.3, "highest_NQR_line_MHz": 18.0}, "Pt": {"Vzz_1e21_V_per_m2": -16.4, "asymmetry": 0.12, "Vzz_axis": "along b"}}}, "ground_state": {"method": "r²SCAN", "program": "our DFT code", "energy_above_hull_meV_per_atom": 15, "magnetic_order": "antiferromagnetic"}, "notes_on_the_results": {"notes": ["By Löwdin's projections in our DFT code, Pt's d orbitals hold 9.01 electrons, and dxy + dx²−y² − (dxz + dyz)/2 − dz² is −0.06, with z along the axis of Vzz. These counts move charge from anions to cations, so they compare only between sites with like neighbours, and to about 0.03 electron. A positive imbalance makes Vzz more positive, but uneven p orbitals, which aren't counted, often outweigh it.", "The gradient at Pd1, Pd2, Pd3 and Pt is what is left of large parts that cancel. In our repeats of gradients over 0.3 × 10²¹ V/m² that passed our other checks, our DFT code's and VASP's sizes differed by over a quarter at 3 of 36 sites of Pd.", "At V, Pd1, Pd2 and Pd3, a coarser mesh of k-points may change the gradient by up to a quarter, or by 0.04 × 10²¹ V/m² where it is small."]}, "run_times": {"this_property": ["Our DFT code, r²SCAN single point with electric field gradients (20 atoms, 720 k-points, spin-polarised): 8.4 min on 60 vCPUs (Intel Xeon).", "Our DFT code, r²SCAN single point with electric field gradients on a coarser k-mesh as a check (20 atoms, 320 k-points, spin-polarised): 6.0 min on 16 vCPUs (Intel Xeon).", "Our DFT code, r²SCAN single point (20 atoms, 324 k-points, spin-polarised): 3.0 min on 16 vCPUs (AMD EPYC).", "Together these used 11 vCPU-hours."]}}